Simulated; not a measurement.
{"defect": "a dangling bond on As, backed by two Ga and one Al", "passivant": "Se in place of the As", "place": "1.0 Å into the GaAs from interface 2, the lower As-terminated (001) face of GaAs under Al₂O₃", "stack": "Al₂O₃ on As-terminated GaAs(001)", "series": ["one dangling bond's passivants (at H107, a dangling bond on As, backed by two Ga and one Al) in a stack of Al₂O₃ on As-terminated GaAs(001), by the passivant", "Se in place of the As on the dangling bonds in a stack of Al₂O₃ on As-terminated GaAs(001)"], "model": "The clean cell has 242 atoms and is 11.3 × 11.3 Å in the plane. It repeats 19 Å of GaAs and 12 Å of amorphous Al₂O₃, with no vacuum. The cell is a periodic stack of 19 Å of GaAs(001), at its own r²SCAN lattice in the plane, and 12 Å of amorphous Al₂O₃, of about 3.1 g/cm³. The channel's two faces have 12 As–Al and 4 As–H bonds, and 4 As–As between their own atoms. The film has just enough oxygen to close every shell. The learned potentials NEP89 and PET-MAD melted the film and cooled it over about 110 ps, with restraints that kept the faces' chosen bonds, the layers and a small dipole, and kept it from crystallising. It was chosen from several such quenches for a clean gap and a weak field in the channel, in r²SCAN. r²SCAN made and undid 24 defects in it, to let it settle, and relaxed its atoms and its period. A real interface has many local structures, and this is only one model. Its faces' As was allowed to bond to the film's metal but not to O, which sets a large dipole. Eight As atoms there are threefold. In HSE06 the film's bands, and probably its defects' levels with them, lie 1.0 eV lower against the channel than on a cation-terminated (001) face, and the barrier for electrons is 0.4 eV in place of 1.4. Measured barriers are nearer the latter.", "method": "Plane-wave PAW DFT in our DFT code, with waves that fade out about a cutoff of 510 eV and end at 561, the one k-point (¼, ¼, ¼) and 0.01 eV of Gaussian smearing. The meta-GGA r²SCAN and the screened hybrid HSE06 each relaxed all the atoms, at a fixed lattice. The learned potential PET-MAD, which knows no charge, relaxed 10 starts of the bare defect and 15 with the passivant, and proposed their forms. Rough neutral single points, and then the relaxed states' orbitals, suggested which charges could be stable with the Fermi level between about -1.6 and 1.8 eV on HSE06's scale below. No charge past ±4 was tried, nor past ±2 in a cell that differs from the clean one only by an O atom or an added H. r²SCAN relaxed the likeliest forms, and any that were built by rule, with the charge +1, 0 or −1 when bare and 0 with the passivant. HSE06 relaxed the lowest of them, and further starts. Each charge's lowest state was then solved again with a free spin and a search for lower electronic states. A charge counts only if it stays at the defect, and its periodic images are removed by this study's own solution of Komsa and Pasquarello's model for layered dielectrics. The single points are only of the charges that HSE06 holds. So small a cell can't show a shallow level. A layer's band edges are calculated apart, in the same functional on a k-mesh, and lined up by the potential at its inner atoms. They are the bulk material's, and lack a thin layer's confinement, though a monolayer's are those of the lone sheet. A crystal's have r²SCAN's shift from spin–orbit coupling, which nothing else has, and a glass's lie in the tails of its bands. No energy has vibrations or temperature.", "known_errors": "Against 10 measured activation energies of H₂'s reaction with dangling bonds and of the H's loss, with zero-point terms, HSE06 was 0.35 eV off on average (16% of their size). That missed our marks, but beat predicting no change between like cases. The others' mean misses were: HISS 0.36 eV (17%), r²SCAN 0.39 eV (18%). At the Si and Ge of a channel, its barriers counted from H₂ in the gas were on average 0.33 eV too low (21%), and its energies to free an H atom 0.48 eV too high (18%). Some of the measured barriers count from H₂ dissolved in the oxide, which could move that first error by 0.1 eV (6%) either way. Those are all in Si, SiGe, SiC or SiO₂, and no other material's, passivant's or step's energy was checked. r²SCAN's anharmonic X–H stretches were on average 2.6% from 12 measured ones, some of them on free surfaces. That failed our check, as it did no better between like cases than predicting no change. Against 10 measured levels of dangling bonds at Si and SiC under SiO₂, HSE06 was 0.58 eV off on average (28% of the gap). That failed our check, as it did no better between like cases than predicting no change. On Si its +1/0 levels were on average 0.31 eV too low (28%), and its 0/−1 levels 0.13 eV too high (12%). On SiC those of a C adatom over a second-layer C, which may not be the measured centre, were 2.01 eV too high (62%). Against 46 measured levels of main-group defects in bulk crystals, placed in the middle of such stacks' channels, HSE06 gave a value for 43, and was 0.13 eV off on average (7% of the gap). That missed our marks, but beat predicting no change between like cases. Against 24 measured levels of transition metals placed likewise, HSE06 was 0.18 eV off on average (13% of the gap). That passed our check. Against 9 measured levels in insulators, which are less surely assigned, HSE06 gave a value for 7, and was 0.54 eV off on average (8% of the insulator's calculated gap), mostly too low. That missed our marks, but beat predicting no change between like cases. Against 36 measured valence offsets at insulators, HSE06 was 0.73 eV off on average (36% of their size), mostly too low. That missed our marks, but beat predicting no change between like cases. HSE06's isotropic hyperfine couplings were a median of 22% from 9 measured ones. That missed our marks, but beat predicting no change between like cases. This stack's HSE06 barrier for holes from GaAs into amorphous Al₂O₃, as a mean over its interfaces, is 1.01 eV (36%) over the median of 3 laboratories' measurements, which span 0.7 eV. This stack's HSE06 barrier for electrons from the valence edge of GaAs into amorphous Al₂O₃, as a mean over its interfaces, is 1.87 eV (54%) under the median of 2 laboratories' measurements. A 4×4 k-mesh moved r²SCAN's formation energies of seven defects by up to 0.03 eV (about 1%) in a stack on Si that is 12 Å wide, and a Si vacancy's by 0.18 eV (about 5%) in one of 11 Å. The search for forms had one round unless the method says two, and it can miss a lower one, above all in a glass. After one round, a harder search put some charge over 0.1 eV lower in r²SCAN in 18 of 70 random defects, by 0.55 eV on average (19% of those formation energies) and up to 1.3. After two, a third round did so in 8 of 50 others, by 0.47 eV on average (23% of those formation energies) and up to 1.0. A state with fewer than two unpaired electrons had our DFT code's light search for lower electronic states, and its standard one lowered none of 180 such states. In 139 defects, VASP's r²SCAN levels on the same structures differed by 0.02 eV on average (0.8% of the first layer's HSE06 gap). In 73 cases drawn at random, a wider search from another seed found a passivated form over 0.1 eV lower in r²SCAN for 21, by up to 3.44 eV (74% of its binding energy). In 69 cases, VASP's r²SCAN binding energy on the same structures differed by 0.03 eV on average (0.5%).", "notes": ["With the passivant: No other charge was run, as no form had an orbital at the defect that could take one in that range. This cell can't show a shallow level."], "conventions": "Edges, levels and orbitals count from each functional's own valence edge of GaAs, where that layer comes nearest to the bare defect. A built-in field makes that edge vary with depth, which moves any energy that changes the charge. A binding energy is what it takes to remove the passivant, and a reaction energy is negative where passivation gives energy off. A solid element has its r²SCAN structure, with rVV10 for As, a dense k-mesh, and no spin unless it's Cr, Mn, Fe, Co or Ni. An energy at an edge or at mid-gap has the Fermi level there in GaAs, and each defect in its lowest held charge. Atoms keep their numbers in the clean stack, added ones follow those, and z runs across the layers. Each near atom is at its periodic image nearest the defect, so a bond may cross the cell's edge. An IAO charge is an atom's charge in our DFT code's intrinsic atomic orbitals.", "band_edges_eV": {"HSE06": {"GaAs": {"valence": 0.0, "conduction": 1.25}, "amorphous Al₂O₃": {"valence": -3.64, "conduction": 1.79}}, "HISS": {"GaAs": {"valence": 0.0, "conduction": 1.62}, "amorphous Al₂O₃": {"valence": -4.22, "conduction": 2.29}}, "TASK": {"GaAs": {"valence": 0.0, "conduction": 1.56}, "amorphous Al₂O₃": {"valence": -3.36, "conduction": 2.76}}, "r²SCAN": {"GaAs": {"valence": 0.0, "conduction": 0.85}, "amorphous Al₂O₃": {"valence": -3.06, "conduction": 1.32}}, "G₀W₀ from HSE06, in the bulk crystal, on HSE06's scale, with no like correction to the defect's levels": {"known_error": "G₀W₀'s edges aren't shown to be better than the hybrids'. It has no vertex terms or vibrations, its gap of Si is 1.41 eV, or 26% over the 1.12 measured at room temperature, and a start from r²SCAN made seven crystals' gaps 6 to 15% narrower.", "GaAs": {"valence": -0.58, "conduction": 0.91}}}, "reaction_energy_at_mid-gap_eV": {"exchanging atoms with trigonal Se and grey As": {"HSE06": -0.61, "HISS": -0.75, "r²SCAN": -0.77}}, "effect on the gap of GaAs": {"bare, it has a deep level in the gap; with the passivant, it is neutral across the gap": ["HSE06", "HISS", "r²SCAN"]}, "lowest_held_charges_as_the_Fermi_level_rises_through_that_gap": {"bare": {"HSE06": ["+1", "−1"], "HISS": ["+1", "−1"], "TASK": ["+1", "−1"], "r²SCAN": ["+1", "−1"]}, "passivated": {"HSE06": ["0"], "HISS": ["0"], "r²SCAN": ["0"]}}, "charge_transition_levels_eV": {"bare": {"+1/−1": {"HSE06": 1.09, "HISS": 1.26, "TASK": 0.89, "r²SCAN": 0.79}}, "passivated": "No deep level was found."}, "agreement_of_the_functionals": {"all_give_the_reaction_with_the_elements_one_sign": true, "all_give_one_effect_on_the_gap": true}, "bare_at_mid-gap_in_HSE06": [{"charge": "+1", "net_spin_moment_mu_B": 0, "atoms": [{"atom": "As3", "bonds_angstrom": {"As6": 2.483, "Ga11": 2.491, "Ga12": 2.519, "Al184": 2.774}, "bond_angles_degrees": [92.9, 99.7, 102.8, 107.6, 117.2, 132.5], "iao_charge": -0.08, "iao_charge_in_the_clean_stack": -0.13}], "new_bonds_angstrom": {"As3–As6": 2.48}, "largest_move_of_a_host_atom_angstrom": {"within 5 Å": 1.23, "beyond": 0.12}, "included_correction_for_periodic_images_eV": 0.04}], "passivated_in_HSE06": [{"charge": "0", "net_spin_moment_mu_B": 0, "atoms": [{"atom": "Se243", "bonds_angstrom": {"Ga11": 2.402, "Ga12": 2.438}, "bond_angles_degrees": [104.4], "iao_charge": -0.27}, {"atom": "Al180", "bonds_angstrom": {"O196": 1.9, "O225": 1.928, "O215": 1.945, "O202": 2.145, "As6": 2.484}, "iao_charge": 1.12, "iao_charge_in_the_clean_stack": 1.12}, {"atom": "O194", "bonds_angstrom": {"Al223": 1.691, "Al216": 1.697}, "bond_angles_degrees": [136.3], "iao_charge": -0.94, "iao_charge_in_the_clean_stack": -0.91}, {"atom": "O215", "bonds_angstrom": {"Al117": 1.741, "Al184": 1.831, "Al180": 1.945}, "bond_angles_degrees": [97.8, 98.7, 160.1], "iao_charge": -0.9, "iao_charge_in_the_clean_stack": -0.88}, {"atom": "Al223", "bonds_angstrom": {"O194": 1.691, "O181": 1.787, "O142": 1.833, "O146": 1.884}, "bond_angles_degrees": [97.4, 97.6, 104.0, 108.0, 115.5, 135.1], "iao_charge": 1.34, "iao_charge_in_the_clean_stack": 1.34}], "new_bonds_angstrom": {"Ga11–Se243": 2.4, "Ga12–Se243": 2.44}, "broken_bonds_angstrom": {"Al180–O194": 2.55, "O215–Al223": 2.54}, "largest_move_of_a_host_atom_angstrom": {"within 5 Å": 0.27, "beyond": 0.19}, "included_correction_for_periodic_images_eV": 0.0, "near_atoms_angstrom": {"Se243": [0.0, 0.0, 0.0], "Ga11": [-1.39, 1.22, 1.53], "Ga12": [1.26, -1.54, 1.41], "Al184": [-0.38, -0.84, -2.84], "O125": [1.48, -0.68, -2.66], "O208": [-0.39, 1.05, -2.99], "Al221": [1.53, 1.15, -2.89], "O196": [-0.32, -2.67, -2.5], "O215": [-2.19, -1.1, -2.83], "Al154": [2.51, -2.06, -2.07], "As2": [2.11, -3.32, -0.01], "As20": [2.78, -0.11, 2.79], "As19": [-0.03, 2.65, 2.99], "O116": [1.53, 2.89, -2.32], "As8": [-2.48, 3.15, 0.26], "As24": [-2.94, -0.17, 2.83], "As17": [-0.14, -2.97, 2.86], "Al180": [-2.19, -2.98, -2.35], "As6": [-3.22, -3.41, -0.13], "O181": [-0.31, -0.94, -4.74], "Al117": [-3.87, -0.93, -3.26], "O202": [-4.25, -2.55, -2.76], "O225": [-1.6, -4.73, -2.9], "Al223": [-1.91, -1.48, -5.33], "O194": [-2.1, -3.1, -4.9], "O146": [-3.69, -0.94, -5.04], "Al216": [-1.42, -4.59, -5.37], "O142": [-1.62, -1.16, -7.11]}}], "run_times": ["r²SCAN relaxation in our DFT code, 7 runs (241 to 242 atoms): 146 to 2,433 s each on 16 vCPUs (AMD EPYC, Intel Xeon).", "search of the defect's forms with the learned potential PET-MAD, 2 runs (241 atoms): 136 to 176 s each on 16 vCPUs (AMD EPYC, Intel Xeon).", "r²SCAN single point with a search for lower states in our DFT code, 3 runs (241 to 242 atoms): 100 to 299 s each on 32 vCPUs (AMD EPYC, AMD EPYC 9755, Intel Xeon).", "r²SCAN rough single points on the proposed forms in our DFT code, 3 runs (241 atoms): 68 to 312 s each on 16 vCPUs (AMD EPYC, Intel Xeon).", "r²SCAN relaxation in our DFT code, 6 runs (241 to 242 atoms): 14 to 39 s each on one H100.", "HSE06 relaxation in our DFT code (242 atoms): 32 s on one H200.", "HSE06 single point with a search for lower states in our DFT code (242 atoms): 48 s on one H200.", "HSE06 relaxation in our DFT code, 5 runs (241 atoms): 251 to 2,585 s each on 32 vCPUs (AMD EPYC, AMD EPYC 9755, Intel Xeon).", "HSE06 single point with a search for lower states in our DFT code, 3 runs (241 atoms): 46 to 47 s each on one H100.", "HISS single point with a search for lower states in our DFT code (241 atoms): 891 s on 32 vCPUs (AMD EPYC).", "HISS single point with a search for lower states in our DFT code (242 atoms): 74 s on one H200.", "HISS single point with a search for lower states in our DFT code, 2 runs (241 atoms): 62 to 64 s each on one H100.", "TASK single point with a search for lower states in our DFT code, 3 runs (241 to 242 atoms): 99 to 339 s each on 32 vCPUs (AMD EPYC, AMD EPYC 9755).", "r²SCAN single point with a search for lower states in our DFT code (241 atoms): 14 s on one H100.", "HSE06 relaxation in our DFT code (241 atoms): 25 s on one H100."]}